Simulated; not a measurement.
{"what": "The passage of one Al atom through monolayer 1T-ZrS₂ with two S vacancies, one in each face and as close as they can be.", "series": ["Metals through monolayer 1T-ZrS₂ with two S vacancies, one in each face and as close as they can be (the metal changes)", "Al through openings in monolayer 1T-ZrS₂ (the opening changes)", "Al through sheets with two chalcogen vacancies, one in each face and as close as they can be (the sheet changes)"], "method": "Plane-wave PAW DFT in our DFT code, with a smooth cutoff about 330 eV, Gaussian smearing of 0.01 eV, a dipole correction and a search for lower electronic states at each minimum and top. Structures, and every value that names no other method, are from r²SCAN+rVV10 on Γ alone, at its own lattice constant. The values of HSE06+rVV10, rev-vdW-DF2, RPBE are single points at those structures, and not their own minima or saddles. HSE06's rVV10 has our DFT code's own fitted damping. RPBE has no dispersion. Each value under energies includes the change that r²SCAN+rVV10 gave on a Γ-centred 3×3 k-mesh. The periodic cell is neutral, with one guest, and the sheet free-standing, with no substrate, metal film or field. Energies are static, with no zero-point or thermal terms, and with collinear spin and no spin–orbit coupling.", "search": "The learned potential PET-MAD-S 1.6 proposed the structures: it dropped the atom on up to ten spots of each face (or of one, where they're alike) and put it at 16 random places in the sheet, all within 3.4 Å of the defect's middle, and relaxed 6 ways through, of which 3 had their minima relaxed in DFT. The minima and tops given here were then relaxed in r²SCAN+rVV10, with every atom free and the cell fixed, the tops by a climbing elastic band. The atom was also dropped into the widest channel in r²SCAN+rVV10 itself. The path is the lowest over all those hops, which may be joined through copies by symmetry. Hops that looked far lower than the highest weren't climbed. No path was tried on which the atom stays behind in place of one of the sheet's, so a lower route may exist. The landings and the path were chosen on the coarser k-mesh. In choosing the deepest minimum, one more within 0.15 eV of the lowest was also compared on the finer one.", "lab_check": "The barriers are unchecked, as we found no measured one for a metal's passage through a known opening. Against related measurements, mostly on supported sheets or bulk crystals, r²SCAN+rVV10 missed two of our marks. Taking a top under the free atom's energy plus 0.3 eV as passable, it gave 4 of 5 reported outcomes (3 of them inferred with DFT's help), but not the only one that was blocked, Au at bilayer silica. For K on graphene it gave a binding 46% (0.46 eV) stronger, and a height just over 7% lower, than those on graphite, against marks of 25% and 7%. It met our marks on 6 bond lengths in graphene's holes (1.2% off on average; 4 are EXAFS fits of N-doped carbon powders) and on adatoms' sites and magnetism (5 of 6 right, but not Co's site).", "known_errors": "The search can miss a lower path or minimum. A second one, with other random starts and twice the effort, moved 5 of 58 random cases' barriers by over 0.1 eV: one down by 0.4 eV (53%), and four up by 8 to 14%. Another learned potential led DFT to a barrier over 0.1 eV lower in 2 of 27 (by 4 to 5%), and to such a deeper minimum in 1 of 28 (by 7% of its binding). Cells about twice as large moved 10 barriers by 0.05 eV on average (1.5% of their mean, but 45% of the smallest), and their binding energies by up to 7%, though the cases that depend most on the k-mesh weren't among them. In 4 cases VASP, on the same structures, differed by up to 0.02 eV in the barrier (at most 8%) and up to 0.13 eV in the binding energy (29% of that one).", "definitions": "A minimum counts if the guest has pulled none of the sheet's atoms from its place and lies within 4.2 Å of the defect's axis, or else only where no other was found. A landing is the lowest such one that an atom dropped from that side relaxed into, which can lie within the sheet, or at which the proposed paths stopped at over 1.9 Å from the middle on that side, if the way from there has the same top. A barrier is the path's top over that landing, so it leaves out the energy to get away again afterwards. The binding energy is the free atom's and the empty sheet's, less that of the deepest minimum that counts, which needn't lie on the path. A height is over the sheet's middle plane, as that lies about the atom. The solid metal is fcc Al.", "empty_sheet": {"cell": "Zr16S30", "unstrained_lattice_constant_A": 3.678, "faces_are_alike": true, "widest_straight_channel_radius_to_the_nuclei_A": 2.24, "cell_moment_muB": {"r²SCAN+rVV10": 2.0, "HSE06+rVV10": 2.0, "rev-vdW-DF2": 2.0, "RPBE": 2.0}, "about_the_moments": "On the finer k-mesh r²SCAN+rVV10 gives the cell 2.22 μB, so these moments, and the splitting of any levels, come partly from the coarser one.", "highest_filled_and_lowest_empty_level_from_the_upper_vacuum_eV": {"r²SCAN+rVV10": [-5.22, -5.12], "HSE06+rVV10": [-5.25, -4.98]}, "about": "This is the lowest form that was found from starts near the plain cut. One whose atoms have hopped to other sites could be lower.", "largest_move_as_the_opening_relaxed_A": 0.41}, "free_atom_moment_muB": {"r²SCAN+rVV10": 1.0, "HSE06+rVV10": 1.0, "rev-vdW-DF2": 1.0, "RPBE": 1.0}, "energies": {"barrier_from_above_eV": {"r²SCAN+rVV10": 0.85, "HSE06+rVV10": 0.56, "rev-vdW-DF2": 0.84, "RPBE": 0.92}, "binding_energy_eV": {"r²SCAN+rVV10": 2.92, "HSE06+rVV10": 2.87, "rev-vdW-DF2": 2.67, "RPBE": 2.31}, "top_over_the_free_atom_eV": {"r²SCAN+rVV10": -2.07, "HSE06+rVV10": -2.31, "rev-vdW-DF2": -1.83, "RPBE": -1.38}, "deepest_minimum_over_the_solid_metal_eV": {"r²SCAN+rVV10": 0.81}, "top_over_the_solid_metal_eV": {"r²SCAN+rVV10": 1.66}, "deepest_minimum_over_an_adatom_on_the_perfect_sheet_eV": {"r²SCAN+rVV10": -0.35, "HSE06+rVV10": -0.33, "rev-vdW-DF2": 0.0, "RPBE": -0.03}, "top_over_an_adatom_on_the_perfect_sheet_eV": {"r²SCAN+rVV10": 0.5, "HSE06+rVV10": 0.22, "rev-vdW-DF2": 0.84, "RPBE": 0.89}}, "rates": {"about": "log₁₀ of the passages a second of an atom at the upper landing, by Arrhenius's law with an assumed, and not calculated, attempt frequency of 10¹³ per second. It leaves out getting away on the far side, and the atom's leaving by easier ways.", "at_100_C": {"r²SCAN+rVV10": 1.5, "HSE06+rVV10": 5.4, "rev-vdW-DF2": 1.7, "RPBE": 0.6, "spread_in_decades": 4.9}, "at_400_C": {"r²SCAN+rVV10": 6.6, "HSE06+rVV10": 8.8, "rev-vdW-DF2": 6.7, "RPBE": 6.1, "spread_in_decades": 2.7}}, "landing_from_above": {"height_A": 1.7, "nearest_neighbours_A": {"S": [2.33, 2.33], "Zr": [2.81, 2.81]}, "guest_hirshfeld_moment_muB": 0.06, "guest_bader_charge_e": 0.62, "largest_move_of_a_sheet_atom_A": 0.27, "cell_moment_muB": {"r²SCAN+rVV10": 3.0, "HSE06+rVV10": 3.0, "rev-vdW-DF2": 3.0, "RPBE": 3.0}, "about_the_moments": "On the finer k-mesh r²SCAN+rVV10 gives the cell 2.56 μB, so these moments, and the splitting of any levels, come partly from the coarser one.", "highest_filled_and_lowest_empty_level_from_the_upper_vacuum_eV": {"r²SCAN+rVV10": [-5.15, -4.99], "HSE06+rVV10": [-5.19, -4.84]}}, "top_of_the_path": {"height_A": 0.0, "nearest_neighbours_A": {"S": [2.57, 2.57], "Zr": [2.66, 2.66]}, "guest_hirshfeld_moment_muB": 0.33, "guest_bader_charge_e": 0.28, "largest_move_of_a_sheet_atom_A": 0.91, "cell_moment_muB": {"r²SCAN+rVV10": 3.0, "HSE06+rVV10": 3.0, "rev-vdW-DF2": 3.0, "RPBE": 3.0}, "about_the_moments": "On the finer k-mesh r²SCAN+rVV10 gives the cell 0.78 μB, so these moments, and the splitting of any levels, come partly from the coarser one.", "highest_filled_and_lowest_empty_level_from_the_upper_vacuum_eV": {"r²SCAN+rVV10": [-5.25, -5.1], "HSE06+rVV10": [-5.31, -4.95]}, "energy_of_bending_the_sheet_alone_eV": 1.41}, "path": {"about": "From above to below, in r²SCAN+rVV10, without the finer mesh. Energies count from the landing from above, and the images' include the smearing's entropy.", "steps": [{"minimum_eV": 0.0, "height_A": 1.7, "nearest_neighbours_A": {"S": [2.33, 2.33], "Zr": [2.81, 2.81]}}, {"hop": "climbed", "images_height_A": [1.7, 1.62, 1.11, 0.0, -0.99, -1.63, -1.68, -1.7], "images_eV": [0.0, 0.37, 0.7, 0.98, 0.73, 0.4, 0.15, 0.0], "images_cell_moment_muB": [3.0, 1.0, 1.0, 3.0, 1.0, 1.0, 1.0, 3.0]}, {"minimum_eV": 0.0, "height_A": -1.7, "nearest_neighbours_A": {"S": [2.33, 2.33], "Zr": [2.81, 2.81]}}], "crosses_this_far_from_the_axis_A": 0.0, "higher_paths_tops_eV": [1.0, 1.37]}, "structures": {"about": "Cartesian positions in Å, from r²SCAN+rVV10, of the guest and of 24 of the sheet's atoms about its way.", "cell": [[14.714, 0.0, 0.0], [-7.357, 12.742, 0.0], [0.0, 0.0, 17.0]], "empty": ["Zr -1.08 1.88 0.00", "Zr -2.81 4.87 0.00", "S -0.90 3.76 1.49", "S -2.80 2.66 -1.49", "Zr 2.81 -4.87 0.00", "Zr 1.08 -1.88 0.00", "S 2.80 -2.66 1.49", "S 0.90 -3.76 -1.49", "Zr 3.03 1.75 -0.27", "S 4.54 0.57 1.35", "S 2.62 -0.50 -1.39", "Zr 0.93 4.80 -0.05", "S 2.76 3.65 1.35", "S 0.88 2.52 -1.39", "Zr 4.62 -1.59 -0.05", "S 4.75 2.74 -1.58", "S -4.75 -2.74 1.58", "Zr -4.62 1.59 0.05", "S -2.62 0.50 1.38", "S -4.54 -0.57 -1.35", "Zr -0.93 -4.80 0.05", "Zr -3.03 -1.75 0.27", "S -0.88 -2.52 1.39", "S -2.76 -3.65 -1.35"], "landing_from_above": ["Al -0.54 -0.31 1.69", "Zr -1.04 1.77 -0.14", "Zr -2.79 4.83 0.01", "S -0.89 3.66 1.42", "S -2.86 2.65 -1.49", "Zr 2.79 -4.83 0.01", "Zr 1.02 -1.78 -0.14", "S 2.72 -2.60 1.42", "S 0.87 -3.80 -1.49", "Zr 2.98 1.72 -0.20", "S 4.51 0.54 1.39", "S 2.66 -0.50 -1.46", "Zr 0.92 4.82 -0.06", "S 2.73 3.64 1.39", "S 0.90 2.55 -1.46", "Zr 4.64 -1.61 -0.06", "S 4.72 2.72 -1.49", "S -4.61 -2.66 1.49", "Zr -4.62 1.59 0.07", "S -2.72 0.51 1.57", "S -4.55 -0.52 -1.44", "Zr -0.93 -4.80 0.07", "Zr -2.89 -1.67 0.05", "S -0.92 -2.61 1.57", "S -2.72 -3.68 -1.44"], "top_of_the_path": ["Al 0.00 0.00 0.00", "Zr -1.05 2.31 -0.80", "Zr -2.84 4.96 -0.22", "S -0.88 3.78 1.10", "S -3.11 2.92 -1.96", "Zr 2.84 -4.96 0.22", "Zr 1.05 -2.31 0.80", "S 3.11 -2.92 1.96", "S 0.88 -3.78 -1.11", "Zr 2.75 1.71 -0.22", "S 4.48 0.67 1.44", "S 2.33 -0.72 -0.82", "Zr 0.96 4.97 -0.24", "S 2.60 3.67 1.31", "S 1.12 2.90 -1.84", "Zr 4.55 -1.62 0.30", "S 4.62 2.64 -1.50", "S -4.62 -2.64 1.50", "Zr -4.55 1.62 -0.30", "S -2.33 0.72 0.82", "S -4.48 -0.67 -1.44", "Zr -0.96 -4.97 0.24", "Zr -2.75 -1.71 0.22", "S -1.12 -2.90 1.84", "S -2.60 -3.67 -1.31"]}, "run_times": ["relaxation with r²SCAN+rVV10 in our DFT code (3 atoms): 7 s on 8 vCPUs (AMD EPYC).", "starting structures, relaxed by the learned potential PET-MAD-S 1.6 (46 atoms): 48 s on 4 vCPUs (AMD EPYC).", "r²SCAN+rVV10 relaxations in our DFT code, with searches for lower electronic states, 24 runs (46 to 47 atoms): 101 to 474 s each on 16 vCPUs (AMD EPYC, Intel Xeon).", "a search for resting places and paths, by the learned potential PET-MAD-S 1.6 (47 atoms): 246 s on 8 vCPUs (AMD EPYC).", "r²SCAN+rVV10 climbing elastic band in our DFT code, with a search for lower electronic states at its top, 5 runs (47 atoms): 638 to 2,209 s each on 16 vCPUs (AMD EPYC, Intel Xeon).", "single points in our DFT code, with searches for lower electronic states, by r²SCAN+rVV10, rev-vdW-DF2, RPBE, 5 runs (1 to 47 atoms): 78 to 828 s each on 16 vCPUs (AMD EPYC, AMD EPYC 9755, Intel Xeon).", "HSE06+rVV10 single point in our DFT code, started from r²SCAN+rVV10's, with searches for lower electronic states, 4 runs (1 to 47 atoms): 27 to 54 s each on one H200.", "single points in our DFT code, with searches for lower electronic states, by r²SCAN+rVV10 (46 atoms): 289 s on 16 vCPUs (AMD EPYC).", "r²SCAN+rVV10 relaxation of the solid metal in our DFT code (1 atoms): 9 s on 8 vCPUs (AMD EPYC)."]}